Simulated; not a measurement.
{"formula": "La2Pd2In", "space_group": "P4/mbm", "property": "surface energy and work function", "of": {"face": "(1 1 0)", "terminations": ["La, with 2 In at 0.82 Å beneath it as cut", "Pd, with La2Pd2 at 1.43 Å beneath it as cut"]}, "method": {"name": "r²SCAN on a slab", "program": "dft", "known_error": "In our r²SCAN tests, work functions were 0.2 eV too low on average and up to 0.7 (37 faces of 16 crystals), and five elements' mean surface energies within 21% of measurement; compounds' are untested."}, "notes": ["The surface stress is rough: in our test on one face of a metal, it went from 0.8 to 1.9 N/m with the mesh and the thickness.", "The cut breaks 13.5 La–Pd (2.95 to 3.14 Å), 9.0 La–In (3.53 Å), 9.0 Pd–In (3.12 Å) and 2.3 La–La (3.96 Å) bonds per nm², for the two new faces together.", "The slab's two sides differ, so its energy and stress are their means, and any pair of numbers is in the order of the terminations.", "The slab is bare and stoichiometric. A learned potential (PET-OMat) chose its cut and starting positions, from which r²SCAN relaxed it, with its middle held. A reconstruction may have been missed, and no other thickness was tried."], "caution": "The crystal's structure or ground state is in some doubt; see the notes after the results.", "structure": {"cell": {"a": 7.924, "c": 3.959}, "sites": [["La", "4g", 0.1768, 0.6768, 0], ["Pd", "4h", 0.3725, 0.8725, 0.5], ["In", "2b", 0, 0, 0.5]], "relaxed_in": "r²SCAN", "starting_structure": "a calculated one from the Materials Project", "slab": {"atoms": 30, "thickness_A": 16.8, "surface_cell": {"a": 3.96, "b": 11.21, "gamma": 90.0}}}, "values": {"mean_surface_energy_J_per_m2": 1.05, "work_function_eV": [3.03, 3.81], "mean_tensile_surface_stress_averaged_over_directions_N_per_m": 0.9, "outer_atoms_move_out_from_slab_middle_A": [{"La": -0.12}, {"Pd": -0.19}]}, "ground_state": {"method": "r²SCAN", "program": "dft", "energy_above_hull_meV_per_atom": 0, "magnetic_order": "none"}, "notes_on_the_results": {"notes": ["Another cut of this face gives 1.09 J/m², as the mean of its two sides.", "The remaining notes are on the crystal's structure and ground state.", "Learned potentials relaxed some other structures of this formula and put them higher, and DFT didn't calculate them, so one may still be lower."]}, "run_times": {"this_property": ["The learned potential PET-OMat, first guess at the structure, which DFT may not use (10 atoms): 12 s on 4 vCPUs (AMD EPYC).", "The learned potential PET-OMat, screening and relaxations of candidate slabs, 3 runs (at most 112 atoms): from 41 s (1 face) to 2.8 min (10 faces) on 16 vCPUs (AMD EPYC), summing to 4.8 min.", "r²SCAN relaxation in a fixed cell, 5 runs (cell with vacuum): from 67 s (30 atoms, 40 k-points, 4 steps) to 2.6 min (60 atoms, 20 k-points, 5 steps) on 16 vCPUs (AMD EPYC), summing to 7.4 min.", "r²SCAN single point, 10 runs: from 21 s (10 atoms, 882 k-points) to 2.0 min (60 atoms, 35 k-points, cell with vacuum) on 16 vCPUs (AMD EPYC), summing to 8.2 min.", "Together these used 5.5 vCPU-hours.", "These runs were for 5 cuts of its faces together."]}}